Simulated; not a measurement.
{"material": "amorphous Si₆₅B₂₉Y₆ oxynitride with 38% N", "nominal_atomic_percent": {"B": 11.45, "N": 23.0, "O": 37.53, "Si": 25.66, "Y": 2.37}, "how_its_cells_were_made": "The learned potential PET-MAD-S 1.6 cooled 6 melts of about 100 atoms (starting temperature 3700 to 4100 K) at 100 to 110 K/ps, with its pressure corrected to DFT's, to 45% of their starting temperature, and then to 300 K in a few ps. VASP, in r²SCAN+rVV10 without spin, then relaxed each glass's atoms and volume at 0 K. Springs kept the hot anions from pairing. So fast a quench leaves more disorder than a real glass has, and the composition may really crystallise or unmix.", "caution": "Some of these results are doubtful; see the notes after them.", "cell": "Number 6 of 6. One cell's values scatter about the glass's.", "atoms_in_the_cell": {"B": 12, "N": 24, "O": 39, "Si": 27, "Y": 2}, "structure": {"method": "A learned potential's quench, last relaxed in r²SCAN+rVV10 by our DFT code.", "cubic_cell_side_angstrom": 11.036, "positions_angstrom": {"B": [[1.5, 0.4, 10.89], [3.96, 4.38, 5.85], [5.45, 1.23, 10.91], [4.71, 7.74, 7.01], [2.81, 9.09, 3.96], [10.67, 8.52, 4.02], [7.14, 8.14, 2.59], [6.05, 0.71, 1.99], [4.15, 5.0, 3.43], [7.64, 1.97, 0.32], [2.82, 0.45, 4.68], [6.34, 8.9, 4.97]], "N": [[1.88, 6.61, 1.35], [7.07, 3.04, 7.63], [0.23, 3.22, 5.92], [9.82, 8.67, 10.21], [7.11, 0.48, 2.91], [10.87, 9.68, 4.85], [2.84, 9.33, 2.54], [6.29, 1.65, 0.87], [8.17, 8.83, 7.51], [6.98, 8.09, 4.03], [2.33, 1.45, 5.6], [4.02, 7.56, 10.96], [3.21, 0.94, 3.35], [5.24, 3.94, 6.27], [8.44, 7.88, 1.83], [2.46, 7.7, 4.06], [5.84, 8.28, 6.29], [4.8, 0.47, 10.11], [4.28, 1.8, 7.71], [2.64, 10.09, 5.01], [0.14, 8.29, 2.68], [0.22, 4.56, 7.97], [6.61, 10.33, 5.42], [2.81, 3.94, 6.67]], "O": [[2.09, 8.34, 9.04], [2.52, 11.04, 0.66], [3.67, 7.06, 6.45], [2.96, 2.53, 1.3], [4.35, 3.65, 3.11], [4.24, 6.02, 2.52], [3.81, 5.22, 4.73], [9.64, 2.23, 8.16], [3.28, 10.43, 8.21], [9.71, 10.7, 2.63], [0.9, 4.1, 0.88], [4.94, 10.93, 1.77], [1.29, 5.8, 5.55], [10.33, 5.85, 1.88], [4.66, 7.89, 8.4], [1.36, 2.02, 7.99], [10.99, 5.91, 10.35], [9.42, 6.73, 8.28], [6.92, 2.18, 5.04], [5.95, 10.54, 8.09], [8.92, 0.59, 4.95], [8.96, 4.44, 9.31], [3.9, 4.92, 0.29], [4.96, 4.03, 9.11], [7.78, 4.86, 5.58], [6.11, 8.43, 1.78], [7.41, 8.13, 10.14], [7.95, 10.2, 0.66], [7.66, 2.37, 10.08], [3.0, 5.87, 9.05], [0.89, 10.3, 7.36], [1.34, 8.09, 6.38], [9.72, 7.46, 4.23], [0.89, 1.62, 0.01], [8.73, 1.61, 1.04], [0.21, 1.23, 3.97], [2.5, 3.38, 9.9], [1.8, 3.25, 3.64], [1.13, 10.67, 9.86]], "Si": [[10.21, 5.46, 8.99], [2.3, 7.06, 5.59], [8.57, 8.67, 0.25], [1.19, 9.63, 5.93], [6.91, 3.56, 5.94], [3.4, 7.42, 9.39], [9.83, 7.24, 2.5], [4.58, 0.3, 8.46], [8.34, 3.04, 8.77], [2.73, 2.22, 7.07], [8.43, 0.2, 1.83], [1.79, 2.93, 0.25], [0.52, 5.66, 0.81], [1.18, 4.56, 6.53], [10.19, 0.04, 4.14], [1.79, 7.91, 2.47], [3.31, 10.85, 2.04], [3.61, 6.34, 1.03], [3.12, 2.62, 2.9], [5.36, 3.17, 7.8], [11.02, 2.84, 7.61], [1.08, 2.32, 4.77], [3.59, 4.56, 9.79], [7.32, 0.64, 4.63], [8.82, 8.2, 8.94], [6.76, 9.62, 7.03], [1.81, 9.89, 8.65]], "Y": [[5.59, 9.13, 10.95], [8.07, 7.01, 5.84]]}}, "density": {"method": "The volume that VASP's r²SCAN+rVV10 gave after the learned potential's quench.", "known_error": "It was 4% from the measured density (root mean square) in 45 oxide glasses and dense films.", "g_per_cm3": 2.5}, "thermal_conductivity": {"method": "Calculated by the harmonic theory of Allen and Feldman, in r²SCAN+rVV10 without spin, by our plane-wave PAW DFT code. That relaxed the cell's atoms again at its volume, to 0.003 eV/Å, and found its force constants by perturbation theory, at 500 eV and Γ. They were interpolated to 4×4×4 wavevectors, with the long-ranged forces of the Born charges. A mode's diffusivity sums its couplings to the others by the heat flux, and we gave that sum's delta function a Gaussian's standard deviation of 1.7 meV, which is four spacings of the lower half of the modes. The modes have Bose–Einstein statistics, and the structure is frozen at every temperature. Anharmonicity, the long free paths of sound waves, any electrons' heat and a film's interfaces are left out.", "known_error": "It usually reads low, and it failed its check on films. For about 55 bulk oxide glasses at room temperature, it gave a median 0.8 of the measured value, and 0.65 to 1.1 for eight in ten. About a quarter of those were measured as diffusivities, which we multiplied by our own heat capacities. For 19 oxide and nitride films the median was 0.8 too, but that range was 0.5 to 1.6, and it predicted the changes between one laboratory's films no better than assuming none. In–Zn and In–Ga–Zn oxides read 0.45 to 0.75, and no oxide of Hf or Zr could be checked. Other temperatures are nearly unchecked, and the cold values can be much lower still, as Si₃N₄'s was at 100 K.", "at_300_k_w_per_m_k": 0.886, "along_x_y_and_z_at_300_k_w_per_m_k": [0.72, 0.917, 1.02], "by_temperature_w_per_m_k": {"100 K": 0.393, "150 K": 0.575, "200 K": 0.709, "250 K": 0.809, "300 K": 0.886, "400 K": 0.993, "500 K": 1.06, "600 K": 1.11}}, "dielectric_response": {"method": "Perturbation theory in r²SCAN+rVV10 by our DFT code, on a shifted 2×2×2 mesh, with the ions' part from the harmonic modes at Γ. One soft mode can dominate that part in a cell.", "known_error": "These weren't themselves checked against measurements. In 356 oxide cells both constants were a median 2% above those of a method in VASP, whose static constant erred by about 25% against measured oxides. That one was 1.6 to 1.8 times too high for five of nine films with much La or Zr, and only 0.4 to 0.6 of the four highest measured constants, those of Nb₂O₅, SrTa₂O₆, LaLuO₃ and a bismuth borate.", "electronic_dielectric_constant": 2.78, "static_dielectric_constant": 5.29, "mean_born_charges_e": {"B": 2.04, "N": -2.04, "O": -1.77, "Si": 3.21, "Y": 3.46}}, "notes_on_the_results": {"caution": ["In this cell, as last relaxed in r²SCAN+rVV10 by our DFT code, boron has only two neighbours within 2 Å at 1 of 12 sites. The learned potential's fast quench often leaves such atoms, which a real glass needn't have. In r²SCAN+rVV10, cells with them typically have a harmonic mode at 1,800 to 2,100 cm⁻¹, which cells without them lack."]}, "run_times": ["r²SCAN+rVV10 relaxation, perturbation theory with a field and Allen–Feldman sums in our DFT code (104 atoms): 494 s on 16 vCPUs (AMD EPYC)."]}